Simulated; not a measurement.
{"step": "Al(Me-amd)(CH3)* → Al(CH3)* + Me-amd*", "abbreviations": {"Me-amd": "N,N'-dimethylacetamidinate, C4H9N2"}, "face": "Cu(111)", "about": "Part of a network of reactions for the thermal atomic layer deposition of Cu on itself. The slab was cut from the crystal at rev-vdW-DF2's lattice (a = 3.608 Å), and is 6.2 Å thick, with its lowest 50% of atoms held. In rev-vdW-DF2's tests of this slab with Cl, CO and an adatom, a finer k-mesh than the energies' moved an energy of adsorption by up to 0.02 eV (1.4%), a wider cell (where the site was the same) by 0.03 eV (2.2%), and more held layers by 0.04 eV (3.0%), where the percentages are of those energies' mean size.", "method": "Plane-wave PAW DFT in our DFT code. rev-vdW-DF2 made the structures and vibrations, from starts that learned potentials proposed, and r²SCAN+rVV10, optB88-vdW and RPBE are single points on those structures. optB88-vdW is close kin to rev-vdW-DF2, so their agreement shows little, and RPBE has no dispersion, so it binds large fragments too weakly. A star marks what is adsorbed. Each fragment is alone in its cell on a clean face, where a film that grows is crowded and rough. Energies are electronic, with no zero-point energy unless they say so. The slab is Cu64, with its lowest 32 atoms held, in a cell of 0.90 nm² by 25 Å, with a dipole correction. Its k-mesh is 2×2 shifted for structures and 4×4 shifted for energies, which are extrapolated from a Gaussian smearing of 0.2 eV. Each energy had a search for lower electronic states. rev-vdW-DF2's also tested for a magnet, and the other methods have spin only where it found one. Wavenumbers are with the slab held still, so by the reduced mass the stretch of a bond to one of its atoms is too low, by up to about half where that atom is much the lighter. Reactants and products are each at their lowest found, and apart, from runs that aren't among those timed here. Atoms count as bonded within 1.22 times the sum of their covalent radii plus 0.1 Å, and hollows of different stacking aren't told apart.", "search": "The learned potential PET-MAD began 32 scans, and refined the lowest, which it also tried at 24 other places. Another learned potential climbed from 32 copies of the lowest tops. DFT tried 1 of the lowest paths, and a lower one may exist. Moves between sites and conformers are taken to be faster than the step. One calculator jumped between all these structures, which is the likely cause of any warning on its trajectory's energy.", "known_errors": ["Against 15 barriers of small molecules on Ru, Rh, Ir and NiAl, derived from measurements (three are those of functionals that match molecular beams, one of them RPBE), the mean absolute error was 0.41 eV (46% of the mean size) in rev-vdW-DF2, 0.50 (55%) in r²SCAN+rVV10, 0.35 (39%) in optB88-vdW and 0.16 (18%) in RPBE. On average rev-vdW-DF2 put the 7 from the gas 0.56 eV (77%) too low, the 5 splittings on the surface 0.29 eV (31%) too low and the 3 recombinations 0.28 eV (22%) too high. In rev-vdW-DF2, 29 differences between them of over 0.2 eV (0.87 on average) were 58% off, and 86% had the right sign. So rev-vdW-DF2 missed our pass mark (0.2 eV and 25%, with differences under 50% off and 85% right in sign). RPBE met it. Trends between faces are barely tested. No measured case had a halogen, a precursor or a large ligand, or was on Mo or a silicide.", "In all 26 whole reactions that were checked against tabulated enthalpies (of metal halides, carbonyls and RuO₄), all four methods put the way from the gaseous precursor to the film too far uphill, by a mean 1.6 to 1.9 eV a molecule (47% to 57% of the mean size). Their spread doesn't show this error, and how it's shared among the steps is unknown.", "A random 162 steps were searched again on PET-MAD alone, about three times as hard and from another seed. In rev-vdW-DF2 its top was over 0.1 eV lower (about 14% of a typical barrier) in 24, and that much higher in 11. Only 10 of the lower ones were converged saddles that lead to the products, and those were at most 0.5 eV lower.", "As a test of the program alone, VASP made r²SCAN+rVV10 single points on the same structures for 1099 steps of smaller fragments without spin. Its barriers differed from our DFT code's by a mean 0.004 eV (0.6% of their mean size), and by at most 0.03."], "outcome": "The top is a saddle that was converged on DFT's forces, with a negative curvature along its mode. DFT relaxations from its two sides gave the structures before and after it. Those could stop at 0.05 eV/Å, so either may be a shelf and no true minimum.", "top_above_the_reactants_eV": {"rev-vdW-DF2": 1.05, "r²SCAN+rVV10": 0.93, "optB88-vdW": 1.15, "RPBE": 1.46, "range": "0.53 eV, 46% of their mean size (0.22 eV without RPBE)"}, "reaction_energy_eV": {"rev-vdW-DF2": 0.94, "r²SCAN+rVV10": 0.82, "optB88-vdW": 1.04, "RPBE": 1.05, "range": "0.23 eV, 24% of their mean size (0.22 eV without RPBE)", "signs": "agree"}, "rates": {"about": "By transition-state theory, at kT/h over the highest in free energy of the top and the two sides, with no tunnelling, diffusion or count of equivalent paths. Where two fragments meet, a constant is per site, and is to be multiplied by both coverages. The adsorbate's atoms vibrate harmonically on a rigid slab, with imaginary modes and those under 50 cm⁻¹ raised to that, which understates the entropy of what is loosely bound.", "°C": [200, 300, 400], "forward": {"rev-vdW-DF2_zero_point_change_to_the_top_eV": -0.01, "rev-vdW-DF2_prefactor_over_the_top_at_300_°C_per_s": "2.7e+11", "log10_rate_constant_per_s": {"rev-vdW-DF2": [0.4, 2.3, 3.7], "r²SCAN+rVV10": [1.6, 3.3, 4.5], "optB88-vdW": [-0.7, 1.4, 2.9], "RPBE": [-4.0, -1.3, 0.6], "range": [5.6, 4.6, 3.9], "range_without_RPBE": [2.3, 1.9, 1.6]}}, "backward": {"rev-vdW-DF2_zero_point_change_to_the_top_eV": 0.0, "rev-vdW-DF2_prefactor_over_the_top_at_300_°C_per_s": "3.0e+11", "log10_rate_constant_per_s": {"rev-vdW-DF2": [10.3, 10.5, 10.7], "r²SCAN+rVV10": [10.3, 10.5, 10.6], "optB88-vdW": [10.4, 10.6, 10.7], "RPBE": [7.1, 7.9, 8.4], "range": [3.3, 2.7, 2.3], "range_without_RPBE": [0.1, 0.1, 0.1]}}}, "in_rev-vdW-DF2": {"apart": {"Al(Me-amd)(CH3)*": "Al to 3 Cu", "Al(CH3)*": "Al to 3 Cu", "Me-amd*": "N to 1 Cu (×2)"}, "along_the_path": {"before": {"eV_against_the_top_on_the_structures_mesh": -1.01, "parting_Al1–N10_Å": 1.95, "bonded": "Al to 3 Cu"}, "top": {"eV_against_the_top_on_the_structures_mesh": 0.0, "parting_Al1–N10_Å": 2.96, "bonded": "Al to 3 Cu; N to 2 Cu; N to 1 Cu"}, "after": {"eV_against_the_top_on_the_structures_mesh": -0.06, "parting_Al1–N10_Å": 4.02, "bonded": "Al to 3 Cu; N to 2 Cu; N to 1 Cu"}}, "at_the_top": {"bonds_to_the_slab_Å": {"Al1–Cu(s)": [2.37, 2.38, 2.52], "N10–Cu(s)": [2.13, 2.31], "N16–Cu(s)": [2.0]}, "own_bonds_Å": {"Al1–C2": 1.96, "C6–N10": 1.47, "N10–C11": 1.36, "C11–C12": 1.51, "C11–N16": 1.32, "N16–C17": 1.46}, "bader_charge_e": 0.44, "bader_charges_e": {"Al1": 1.67, "C2": -0.72, "C6": 0.31, "N10": -1.11, "C11": 0.99, "C12": 0.01, "N16": -1.14, "C17": 0.33}, "work_function_eV": {"clean": 5.02, "with_it": 3.57}, "d_band_centre_of_the_bonded_atoms_when_clean_eV": -2.44, "largest_move_of_a_slab_atom_Å": 0.21, "wavenumbers_cm-1": "53i 52 60 76 85 92 106 123 129 134 177 186 198 212 232 242 279 343 413 523 546 584 612 621 636 794 943 1002 1020 1070 1084 1096 1123 1135 1158 1329 1350 1376 1393 1396 1400 1410 1416 1427 1432 1443 1457 1505 2875 2882 2929 2930 2942 2947 2951 2966 3007 3011 3018 3058", "structure_Å": "Al1 0.00 0.00 1.91; C2 0.01 0.10 3.87; H3 0.58 -0.72 4.32; H4 -1.02 0.08 4.28; H5 0.47 1.05 4.18; C6 0.59 -3.60 2.71; H7 0.36 -4.66 2.92; H8 1.51 -3.57 2.10; H9 0.83 -3.09 3.67; N10 -0.48 -2.92 1.98; C11 -1.61 -2.64 2.69; C12 -1.77 -3.18 4.09; H13 -2.82 -3.20 4.38; H14 -1.37 -4.20 4.15; H15 -1.22 -2.56 4.82; N16 -2.55 -1.91 2.12; C17 -3.71 -1.48 2.90; H18 -4.21 -0.65 2.37; H19 -3.43 -1.11 3.90; H20 -4.46 -2.29 3.01; Cu(s) 1.35 0.38 -0.02; Cu(s) -1.26 0.43 -0.06; Cu(s) 0.05 -1.86 0.21; Cu(s) -1.18 -4.06 0.09; Cu(s) -2.57 -1.78 0.13"}}, "run_times": ["a search for a fragment's poses with the learned potential PET-MAD (84 atoms): 585 s on 16 vCPUs (AMD EPYC).", "a search for a step's saddles with the learned potential PET-MAD (84 atoms): 1,828 s on 16 vCPUs (Intel Xeon).", "rev-vdW-DF2 search for a saddle and its ends in our DFT code, with the learned potential PET-MAD choosing the steps (84 atoms): 673 s on 16 vCPUs (AMD EPYC).", "rev-vdW-DF2 relaxation of a slab in our DFT code (64 atoms): 33 s on 16 vCPUs (AMD EPYC).", "rev-vdW-DF2 single point on a slab in our DFT code, with a search for lower electronic states, 3 runs (64 to 84 atoms): 22 to 1,105 s each on 16 vCPUs (AMD EPYC, Intel Xeon).", "r²SCAN+rVV10 single point on a slab in our DFT code, with a search for lower electronic states, 2 runs (64 to 84 atoms): 210 to 608 s each on 16 vCPUs (AMD EPYC, Intel Xeon).", "optB88-vdW single point on a slab in our DFT code, with a search for lower electronic states, 2 runs (64 to 84 atoms): 72 to 73 s each on 16 vCPUs (AMD EPYC, Intel Xeon).", "RPBE single point on a slab in our DFT code, with a search for lower electronic states, 2 runs (64 to 84 atoms): 50 to 181 s each on 16 vCPUs (AMD EPYC, Intel Xeon).", "searches for saddles and their ends with a learned potential, and not DFT (84 atoms): 32 s on one shared H100.", "rev-vdW-DF2 force constants of an adsorbate by finite differences in our DFT code, 4 runs (84 atoms): 388 to 926 s each on 16 vCPUs (AMD EPYC, Intel Xeon)."]}